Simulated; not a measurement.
{"formula": "Ba2CdPuO6", "space_group": "P2_1/c", "property": "Bader charges", "method": {"name": "r²SCAN+U (U = 1 eV on Pu), with Bader's analysis of the density", "program": "our DFT code", "known_error": "In our tests on over 100 crystals, our DFT code's and VASP's mean charges of an element differed by 0.01 e in the median, and by about 0.3 e at most, in perchlorates, where our DFT code's match a calculation with all the electrons."}, "notes": ["A Bader charge is not an oxidation state: in a salt it's usually smaller, and in an alloy it also counts how the atoms share the space.", "Our own script averages the atoms' charges, and gives any maximum of the density on a bond between two like atoms of a non-metal or metalloid to those atoms.", "The values leave out spin–orbit coupling.", "The remaining notes are on the crystal's structure and ground state.", "With spin–orbit coupling a gap in r²SCAN+U is usually too narrow, so it needn't be nearer the real one than the gap without.", "r²SCAN+U can choose the wrong magnetic order, or give one to a crystal that really has none."], "caution": "The crystal's structure or ground state is in some doubt; see the notes after the results.", "values": {"mean_charges_e": {"Ba": 1.6, "Cd": 1.34, "Pu": 2.61, "O": -1.19}, "mean_basin_volumes_Å3": {"Ba": 23.5, "Cd": 13.7, "Pu": 13.4, "O": 14.0}}, "structure": {"cell": {"a": 6.119, "b": 6.041, "c": 10.485, "beta": 125.26}, "sites": [["Ba", "4e", 0.2522, 0.0116, 0.7497], ["Cd", "2a", 0, 0, 0], ["Pu", "2d", 0.5, 0, 0.5], ["O", "4e", 0.2015, 0.0065, 0.2633], ["O", "4e", 0.2781, 0.7216, 0.0311], ["O", "4e", 0.3118, 0.2452, 0.0329]], "relaxed_in": "r²SCAN+U (U = 1 eV on Pu)", "starting_structure": "a calculated one from the Alexandria database"}, "ground_state": {"method": "r²SCAN+U", "program": "our DFT code", "energy_above_hull_meV_per_atom": 0, "magnetic_order": "antiferromagnetic"}, "notes_on_the_results": {"notes": ["The remaining notes are on the crystal's structure and ground state.", "The ground state's moments on plutonium are the spins alone, without the orbital moments that spin–orbit coupling brings. The real moments on plutonium, and their order, may be quite different, or they may vanish.", "The ground state's band edges weren't searched for again with spin–orbit coupling, so its gap with that may be too wide."]}, "run_times": {"this_property": ["Our DFT code, r²SCAN+U single point with Bader charges (40 atoms, 54 k-points, spin-polarised): 4.2 min on 16 vCPUs (Intel Xeon)."]}}